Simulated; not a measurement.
{"formula": "Nb4Fe4Si7", "space_group": "I4/mmm", "property": "altermagnetism and spin splitting", "method": {"name": "r²SCAN", "program": "The DFT code and BoltzTraP2 26.3.1", "known_error": "Its classing of a given order agreed with a second analysis for all 137 antiferromagnets in our tests, and r²SCAN overstated the largest splitting by 40% in the one metal that we set against photoemission (Yang et al., arXiv:2405.12575)."}, "notes": ["A mean splitting is over a k-mesh with points where symmetry allows no splitting, which in our tests made it typically 5% too low, and can hide most of a small one.", "The search can miss an order that alternates from cell to cell, which would be no altermagnet. In our tests on 166 altermagnets that such a search had put below all other sorts of order, a missed one cut that lead by over 25% in a quarter of them, and lay below the altermagnet in two.", "The remaining notes are on the crystal's structure and ground state.", "r²SCAN can give a metal moments that are too large, or that the real one lacks, and can choose the wrong order."], "values": {"is_altermagnet": true, "largest_spin_moment_within_a_sphere_μB": 1.62, "wave_type": "d", "mean_splitting_in_the_top_1_eV_of_filled_states_eV": 0.044, "mean_splitting_in_the_bottom_1_eV_of_empty_states_eV": 0.05, "largest_splitting_in_those_filled_states_eV": 0.318, "largest_spin_polarisation_of_a_current_percent": 12, "is_clearly_below_other_sorts_of_order": false, "best_other_order_less_best_altermagnet_meV_per_magnetic_atom": 2.7}, "structure": {"cell": {"a": 12.736, "c": 4.887}, "sites": [["Nb", "8h", 0.366, 0.366, 0], ["Nb", "8i", 0.19, 0, 0], ["Fe", "16k", 0.1491, 0.6491, 0.25], ["Si", "4e", 0, 0, 0.2501], ["Si", "8h", 0.2076, 0.2076, 0], ["Si", "8i", 0.4067, 0, 0], ["Si", "8j", 0.2062, 0.5, 0]], "relaxed_in": "r²SCAN", "starting_structure": "a calculated one from the Materials Project"}, "ground_state": {"method": "r²SCAN", "program": "dft", "energy_above_hull_meV_per_atom": 0, "magnetic_order": "antiferromagnetic"}, "notes_on_the_results": {"notes": ["In the calculated order, spins are parallel out to 3.63 Å, and opposed in all of the Fe–Fe pairs at 3.80 Å and in none at 4.38 Å. The real crystal's pattern can be another.", "It is an altermagnet, of d-wave type. No translation or inversion takes one spin's atoms to the other's, but a fourfold rotation does. So the two spins' bands are split, with a sign that changes across two surfaces through Γ. Of the orders that were searched, the best that isn't an altermagnet lies within 4 meV per Fe of it, which is too close to rank. That compares the best order of each sort on the structure and k-points of the search's rougher runs, and so leaves out what each gains by relaxing.", "The splittings leave out spin–orbit coupling, and are between each band and the same band of the other spin at its k-point. The largest splitting found in the top 1 eV of the filled states is 0.32 eV, between −0.62 and −0.30 eV from the Fermi level, at a point near k = (0.5, 0.5, 0.22). Bands are paired in order of energy, which understates a splitting where they cross. By BoltzTraP2, at 300 K and with one relaxation time for both spins, a current is polarised by up to 12%, one way along [1 1 0] and the other way along [1 −1 0]. Here k is in the reciprocal axes of the conventional cell."]}, "run_times": {"this_property": ["BoltzTraP2, band interpolation and Boltzmann transport for one spin (30 atoms, 13 bands, 121 irreducible k-points): 2 s on 16 vCPUs (Intel Xeon)."]}}